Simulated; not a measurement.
{"formula": "In3Ga8", "space_group": "Immm", "property": "orbital make-up of the electronic states", "method": {"name": "r²SCAN, with Löwdin's projections of the states", "program": "our DFT code", "known_error": "In our tests on 61 crystals, our DFT code and VASP agreed within 0.05 eV on a centre and 1 point on a share nine times in ten, but another choice of orbitals often changes a share by 10 to 60% of itself, and typically moves a centre by 0.1 eV, or by 0.3 for an early metal's d and 0.7 for a metal's p."}, "notes": ["Our DFT code projects the states on free atoms' orbitals, made orthogonal by Löwdin's method, and our own script averages over energy, so counts and shares are approximate.", "A shell's centre is the mean energy of the middle 80% of its filled states, over all its element's atoms, and its marks are the means around their 10% and 90% points. Its count includes its share of the bonds, so a formally empty shell has one too.", "Energies are from the Fermi level, and states are counted down to −17 eV. A shell may have gaps between its marks, so its centre is a mean and needn't be a level. Weight in a distant band can pull a mark far out, and the centre too.", "Densities of states are of both spins, and are converged to about 5%, except beside narrow peaks and in dips. Those at the Fermi level are averaged over about 0.1 eV, so beside a steep edge they take in its tail.", "The rest of the states lies in shells that aren't named, such as most elements' outer s, or in no orbital, as between the atoms.", "These states are calculated without spin–orbit coupling, which would split In 5p."], "values": {"filled_shells": {"In 5s": {"electrons_per_atom": 1.3, "centre_eV": -3.94, "lower_mark_eV": -7.7, "upper_mark_eV": -0.8}, "In 5p": {"electrons_per_atom": 1.3, "centre_eV": -3.79, "lower_mark_eV": -9.3, "upper_mark_eV": -0.5}, "Ga 4s": {"electrons_per_atom": 1.1, "centre_eV": -6.21, "lower_mark_eV": -10.0, "upper_mark_eV": -1.8}, "Ga 4p": {"electrons_per_atom": 2.0, "centre_eV": -3.84, "lower_mark_eV": -8.5, "upper_mark_eV": -0.7}}, "states_at_the_fermi_level_per_eV_per_atom": 0.35, "mean_states_per_eV_per_atom_in_ranges_from_the_fermi_level": {"−1.5 to 0 eV": 0.39, "−0.3 to 0 eV": 0.36, "0 to 0.3 eV": 0.35, "0 to 1.5 eV": 0.37}, "shares_at_the_fermi_level_percent": {"Ga 4p": 52, "In 5p": 19, "In 5s": 14, "Ga 4s": 13, "the rest": 2}, "states_at_the_fermi_level_per_eV_per_atom_of_its_element": {"In 5s": 0.18, "In 5p": 0.25, "Ga 4s": 0.063, "Ga 4p": 0.25}}, "structure": {"cell": {"a": 4.21, "b": 4.198, "c": 26.617}, "sites": [["In", "2a", 0, 0, 0], ["In", "4j", 0.5, 0, 0.3633], ["Ga", "4i", 0, 0, 0.2503], ["Ga", "4i", 0, 0, 0.4536], ["Ga", "4j", 0.5, 0, 0.0966], ["Ga", "4j", 0.5, 0, 0.19]], "relaxed_in": "r²SCAN", "starting_structure": "a calculated one from the Alexandria database"}, "ground_state": {"method": "r²SCAN", "program": "our DFT code", "energy_above_hull_meV_per_atom": 71, "magnetic_order": "none"}, "notes_on_the_results": {"notes": ["Within 1.5 eV of the Fermi level the density of states, per eV and atom and averaged over about 0.1 eV, is highest (0.43) at −1.20 eV. Within 1.5 eV of the Fermi level it is lowest (0.32) at +0.40 eV."]}, "run_times": {"this_property": ["Our DFT code, r²SCAN single point with density of states (11 atoms, 9×9×9 k-mesh, 16×16×16 k-mesh for the density of states): 72 s on 16 vCPUs (AMD EPYC)."]}}